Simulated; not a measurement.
{"material": "amorphous Si₀.₈Hf₀.₂O₁.₇₁N₀.₁₉ on GaN", "family": "amorphous insulators on GaN and silicon carbide", "design": {"channel": "GaN", "host": "Si", "guest": "Hf", "share": 0.2, "nitrogen": 0.1}, "what": "one periodic stack of amorphous Si₀.₈Hf₀.₂O₁.₇₁N₀.₁₉ and GaN(0001), with two interfaces", "formula": "Ga120Hf8H18N128O77Si32", "method": "Quenched from the melt with the learned potential PET-MAD, and partly relaxed in r²SCAN with the channel's inner planes held. The barriers use this stack's line-up, HSE06 edges for the channel, and dielectric-dependent PBE0 edges for the vibrating glass. The channel is two mirrored halves, whose backs are capped with hydrogen and face each other across a gap.", "check_against_measurements": {"summary": "Barriers for holes were compared with 18 photoemission values from three groups, mostly of simple oxides on GaN. A change of insulator within one group's values was 0.63 eV off, against 1.03 eV for predicting no change, but among the metal oxides alone it was hardly better than predicting no change. Barriers for electrons failed the same check (1.6 eV off, no better than no change), and oxynitrides, the interface's own dipole and the other properties are unchecked.", "properties": {"barrier for holes": {"bar": "missed, with an error in a change of 0.63 eV, where 0.5 was allowed and predicting no change gives 1.03", "least_change_taken_as_resolved": "0.65 eV"}}, "failed": {"barrier for electrons": "an error in a change of 1.63 eV, against a bar of 0.50 and 1.60 for predicting no change"}}, "known_limit": "Against 12 measured cases on GaN and SiC, ten of this method's conduction edges were within about 0.8 eV, as often high as low. MgO's was about 3 eV too low, and that of an oxide of Al and Ti 1.5 eV too high. So a change in the barrier for electrons between insulators was no better than predicting none.", "caveats": ["By our own rule, a cell is partly crystallised if its cations' strongest Bragg peak is over half a perfect crystal's. Glassy ones have 0.15 to 0.4 of it, and some lie between.", "The hybrid's gaps of these glasses can miss those of real films by about 2 eV either way. Silica's is 9.9 eV against a measured 8.9 (Afanas'ev and Stesmans, 2000), and MgO's barriers on GaN are 2.3 eV for holes and 0.1 for electrons, against a measured 1.2 and 2.8 (Supardan and colleagues, 2019)."], "against_photoemission": "This very pair wasn't compared. In the check's SiO₂ on GaN, the barrier for holes is within 0.1 eV of the median of 2 series of measurements (whose values span 1.2 eV). Nitrogen moves the valence edge, and this design may miss by another amount.", "quench_ps": 13.8, "partly_crystallised": false, "strongest_bragg_peak_of_the_cations": 0.237, "barriers_ev": {"electrons": 3.327, "holes": 1.075}, "r2scan_gap_at_one_k_point_ev": 1.002, "largest_force_left_ev_angstrom": 0.029, "structure_from_learned_potential": {"lattice_angstrom": [[9.567, 5.524, 0.0], [-9.567, 5.524, 0.0], [0.0, 0.0, 47.06]], "sites_fractional": [["Ga", 0.0107, 0.5068, 0.5977], ["Ga", 0.1724, 0.8364, 0.5957], ["Ga", 0.9974, 0.9976, 0.5964], ["Ga", 0.1708, 0.3321, 0.5908], ["Ga", 0.3397, 0.6726, 0.5949], ["Ga", 0.3381, 0.1731, 0.5954], ["Ga", 0.5139, 0.5023, 0.5967], ["Ga", 0.6688, 0.8332, 0.5955], ["Ga", 0.5069, 0.001, 0.5972], ["Ga", 0.6778, 0.3368, 0.5947], ["Ga", 0.8424, 0.6706, 0.5937], ["Ga", 0.8404, 0.1729, 0.6011], ["N", 0.1741, 0.6697, 0.5813], ["N", 0.3408, 0.0067, 0.5838], ["N", 0.1654, 0.1638, 0.5817], ["N", 0.3422, 0.5016, 0.5855], ["N", 0.5026, 0.8348, 0.5811], ["N", 0.5083, 0.3368, 0.5819], ["N", 0.6712, 0.6677, 0.5817], ["N", 0.833, 0.0049, 0.5836], ["N", 0.6741, 0.1677, 0.5838], ["N", 0.8458, 0.5035, 0.5815], ["N", 0.0074, 0.8381, 0.5819], ["N", 0.0055, 0.3366, 0.5835], ["Ga", 0.1667, 0.6666, 0.5407], ["Ga", 0.3348, 0.0006, 0.5416], ["Ga", 0.1659, 0.1645, 0.5402], ["Ga", 0.3358, 0.5016, 0.5408], ["Ga", 0.5005, 0.8342, 0.5405], ["Ga", 0.5015, 0.3339, 0.5408], ["Ga", 0.6671, 0.667, 0.5406], ["Ga", 0.8329, 0.0015, 0.5419], ["Ga", 0.668, 0.1662, 0.5419], ["Ga", 0.8354, 0.5004, 0.5407], ["Ga", 0.0012, 0.8342, 0.5407], ["Ga", 0.9982, 0.3334, 0.5413], ["N", 0.0, 0.5, 0.5274], ["N", 0.1667, 0.8333, 0.5274], ["N", 0.0, 0.0, 0.5274], ["N", 0.1667, 0.3333, 0.5274], ["N", 0.3333, 0.6667, 0.5274], ["N", 0.3333, 0.1667, 0.5274], ["N", 0.5, 0.5, 0.5274], ["N", 0.6667, 0.8333, 0.5274], ["N", 0.5, 0.0, 0.5274], ["N", 0.6667, 0.3333, 0.5274], ["N", 0.8333, 0.6667, 0.5274], ["N", 0.8333, 0.1667, 0.5274], ["Ga", 0.0, 0.5, 0.4858], ["Ga", 0.1667, 0.8333, 0.4858], ["Ga", 0.0, 0.0, 0.4858], ["Ga", 0.1667, 0.3333, 0.4858], ["Ga", 0.3333, 0.6667, 0.4858], ["Ga", 0.3333, 0.1667, 0.4858], ["Ga", 0.5, 0.5, 0.4858], ["Ga", 0.6667, 0.8333, 0.4858], ["Ga", 0.5, 0.0, 0.4858], ["Ga", 0.6667, 0.3333, 0.4858], ["Ga", 0.8333, 0.6667, 0.4858], ["Ga", 0.8333, 0.1667, 0.4858], ["N", 0.1667, 0.6667, 0.4722], ["N", 0.3333, 1.0, 0.4722], ["N", 0.1667, 0.1667, 0.4722], ["N", 0.3333, 0.5, 0.4722], ["N", 0.5, 0.8333, 0.4722], ["N", 0.5, 0.3333, 0.4722], ["N", 0.6667, 0.6667, 0.4722], ["N", 0.8333, 1.0, 0.4722], ["N", 0.6667, 0.1667, 0.4722], ["N", 0.8333, 0.5, 0.4722], ["N", 0.0, 0.8333, 0.4722], ["N", 1.0, 0.3333, 0.4722], ["Ga", 0.1667, 0.6667, 0.4306], ["Ga", 0.3333, 1.0, 0.4306], ["Ga", 0.1667, 0.1667, 0.4306], ["Ga", 0.3333, 0.5, 0.4306], ["Ga", 0.5, 0.8333, 0.4306], ["Ga", 0.5, 0.3333, 0.4306], ["Ga", 0.6667, 0.6667, 0.4306], ["Ga", 0.8333, 1.0, 0.4306], ["Ga", 0.6667, 0.1667, 0.4306], ["Ga", 0.8333, 0.5, 0.4306], ["Ga", 0.0, 0.8333, 0.4306], ["Ga", 1.0, 0.3333, 0.4306], ["N", 0.0, 0.5, 0.417], ["N", 0.1667, 0.8333, 0.417], ["N", 0.0, 0.0, 0.417], ["N", 0.1667, 0.3333, 0.417], ["N", 0.3333, 0.6667, 0.417], ["N", 0.3333, 0.1667, 0.417], ["N", 0.5, 0.5, 0.417], ["N", 0.6667, 0.8333, 0.417], ["N", 0.5, 0.0, 0.417], ["N", 0.6667, 0.3333, 0.417], ["N", 0.8333, 0.6667, 0.417], ["N", 0.8333, 0.1667, 0.417], ["Ga", 0.0, 0.5, 0.3755], ["Ga", 0.1667, 0.8333, 0.3755], ["Ga", 0.0, 0.0, 0.3755], ["Ga", 0.1667, 0.3333, 0.3755], ["Ga", 0.3333, 0.6667, 0.3755], ["Ga", 0.3333, 0.1667, 0.3755], ["Ga", 0.5, 0.5, 0.3755], ["Ga", 0.6667, 0.8333, 0.3755], ["Ga", 0.5, 0.0, 0.3755], ["Ga", 0.6667, 0.3333, 0.3755], ["Ga", 0.8333, 0.6667, 0.3755], ["Ga", 0.8333, 0.1667, 0.3755], ["N", 0.1667, 0.6667, 0.3618], ["N", 0.3333, 1.0, 0.3618], ["N", 0.1667, 0.1667, 0.3618], ["N", 0.3333, 0.5, 0.3618], ["N", 0.5, 0.8333, 0.3618], ["N", 0.5, 0.3333, 0.3618], ["N", 0.6667, 0.6667, 0.3618], ["N", 0.8333, 1.0, 0.3618], ["N", 0.6667, 0.1667, 0.3618], ["N", 0.8333, 0.5, 0.3618], ["N", 0.0, 0.8333, 0.3618], ["N", 1.0, 0.3333, 0.3618], ["H", 0.3333, 1.0, 0.3402], ["H", 0.1667, 0.1667, 0.3402], ["H", 0.3333, 0.5, 0.3402], ["H", 0.5, 0.8333, 0.3402], ["H", 0.6667, 0.6667, 0.3402], ["H", 0.6667, 0.1667, 0.3402], ["H", 0.8333, 0.5, 0.3402], ["H", 0.0, 0.8333, 0.3402], ["H", 1.0, 0.3333, 0.3402], ["Ga", 0.999, 0.499, 0.0017], ["Ga", 0.1711, 0.8465, 0.9996], ["Ga", 0.9995, 0.0057, 0.9987], ["Ga", 0.1645, 0.3271, 0.002], ["Ga", 0.3287, 0.6646, 0.9988], ["Ga", 0.3466, 0.1569, 0.9986], ["Ga", 0.4948, 0.4942, 0.003], ["Ga", 0.6636, 0.8235, 0.0021], ["Ga", 0.512, 0.0002, 0.9972], ["Ga", 0.6566, 0.3251, 0.0031], ["Ga", 0.8334, 0.6675, 0.0002], ["Ga", 0.814, 0.1477, 0.9975], ["N", 0.1669, 0.672, 0.0124], ["N", 0.3448, 0.996, 0.0143], ["N", 0.1754, 0.1642, 0.0118], ["N", 0.326, 0.499, 0.014], ["N", 0.4967, 0.8273, 0.0123], ["N", 0.495, 0.3308, 0.0158], ["N", 0.6635, 0.6584, 0.0149], ["N", 0.8283, 0.9932, 0.0141], ["N", 0.6678, 0.1674, 0.0162], ["N", 0.8288, 0.4976, 0.013], ["N", 0.9994, 0.8375, 0.0131], ["N", 0.9923, 0.3222, 0.0116], ["Ga", 0.1679, 0.6687, 0.0547], ["Ga", 0.3359, 0.0001, 0.0551], ["Ga", 0.1686, 0.1655, 0.0546], ["Ga", 0.3324, 0.5006, 0.0556], ["Ga", 0.4992, 0.8336, 0.0545], ["Ga", 0.499, 0.3323, 0.0563], ["Ga", 0.6668, 0.6659, 0.0559], ["Ga", 0.8331, 0.9999, 0.0552], ["Ga", 0.6668, 0.1662, 0.0561], ["Ga", 0.8322, 0.4998, 0.0551], ["Ga", 0.0002, 0.8343, 0.0548], ["Ga", 0.9974, 0.3304, 0.0545], ["N", 0.0, 0.5, 0.0688], ["N", 0.1667, 0.8333, 0.0688], ["N", 0.0, 0.0, 0.0688], ["N", 0.1667, 0.3333, 0.0688], ["N", 0.3333, 0.6667, 0.0688], ["N", 0.3333, 0.1667, 0.0688], ["N", 0.5, 0.5, 0.0688], ["N", 0.6667, 0.8333, 0.0688], ["N", 0.5, 0.0, 0.0688], ["N", 0.6667, 0.3333, 0.0688], ["N", 0.8333, 0.6667, 0.0688], ["N", 0.8333, 0.1667, 0.0688], ["Ga", 0.0, 0.5, 0.1104], ["Ga", 0.1667, 0.8333, 0.1104], ["Ga", 0.0, 0.0, 0.1104], ["Ga", 0.1667, 0.3333, 0.1104], ["Ga", 0.3333, 0.6667, 0.1104], ["Ga", 0.3333, 0.1667, 0.1104], ["Ga", 0.5, 0.5, 0.1104], ["Ga", 0.6667, 0.8333, 0.1104], ["Ga", 0.5, 0.0, 0.1104], ["Ga", 0.6667, 0.3333, 0.1104], ["Ga", 0.8333, 0.6667, 0.1104], ["Ga", 0.8333, 0.1667, 0.1104], ["N", 0.1667, 0.6667, 0.124], ["N", 0.3333, 1.0, 0.124], ["N", 0.1667, 0.1667, 0.124], ["N", 0.3333, 0.5, 0.124], ["N", 0.5, 0.8333, 0.124], ["N", 0.5, 0.3333, 0.124], ["N", 0.6667, 0.6667, 0.124], ["N", 0.8333, 1.0, 0.124], ["N", 0.6667, 0.1667, 0.124], ["N", 0.8333, 0.5, 0.124], ["N", 0.0, 0.8333, 0.124], ["N", 1.0, 0.3333, 0.124], ["Ga", 0.1667, 0.6667, 0.1656], ["Ga", 0.3333, 1.0, 0.1656], ["Ga", 0.1667, 0.1667, 0.1656], ["Ga", 0.3333, 0.5, 0.1656], ["Ga", 0.5, 0.8333, 0.1656], ["Ga", 0.5, 0.3333, 0.1656], ["Ga", 0.6667, 0.6667, 0.1656], ["Ga", 0.8333, 1.0, 0.1656], ["Ga", 0.6667, 0.1667, 0.1656], ["Ga", 0.8333, 0.5, 0.1656], ["Ga", 0.0, 0.8333, 0.1656], ["Ga", 1.0, 0.3333, 0.1656], ["N", 0.0, 0.5, 0.1792], ["N", 0.1667, 0.8333, 0.1792], ["N", 0.0, 0.0, 0.1792], ["N", 0.1667, 0.3333, 0.1792], ["N", 0.3333, 0.6667, 0.1792], ["N", 0.3333, 0.1667, 0.1792], ["N", 0.5, 0.5, 0.1792], ["N", 0.6667, 0.8333, 0.1792], ["N", 0.5, 0.0, 0.1792], ["N", 0.6667, 0.3333, 0.1792], ["N", 0.8333, 0.6667, 0.1792], ["N", 0.8333, 0.1667, 0.1792], ["Ga", 0.0, 0.5, 0.2208], ["Ga", 0.1667, 0.8333, 0.2208], ["Ga", 0.0, 0.0, 0.2208], ["Ga", 0.1667, 0.3333, 0.2208], ["Ga", 0.3333, 0.6667, 0.2208], ["Ga", 0.3333, 0.1667, 0.2208], ["Ga", 0.5, 0.5, 0.2208], ["Ga", 0.6667, 0.8333, 0.2208], ["Ga", 0.5, 0.0, 0.2208], ["Ga", 0.6667, 0.3333, 0.2208], ["Ga", 0.8333, 0.6667, 0.2208], ["Ga", 0.8333, 0.1667, 0.2208], ["N", 0.1667, 0.6667, 0.2344], ["N", 0.3333, 1.0, 0.2344], ["N", 0.1667, 0.1667, 0.2344], ["N", 0.3333, 0.5, 0.2344], ["N", 0.5, 0.8333, 0.2344], ["N", 0.5, 0.3333, 0.2344], ["N", 0.6667, 0.6667, 0.2344], ["N", 0.8333, 1.0, 0.2344], ["N", 0.6667, 0.1667, 0.2344], ["N", 0.8333, 0.5, 0.2344], ["N", 0.0, 0.8333, 0.2344], ["N", 1.0, 0.3333, 0.2344], ["H", 0.3333, 1.0, 0.256], ["H", 0.1667, 0.1667, 0.256], ["H", 0.3333, 0.5, 0.256], ["H", 0.5, 0.8333, 0.256], ["H", 0.6667, 0.6667, 0.256], ["H", 0.6667, 0.1667, 0.256], ["H", 0.8333, 0.5, 0.256], ["H", 0.0, 0.8333, 0.256], ["H", 1.0, 0.3333, 0.256], ["O", 0.3227, 0.2334, 0.6304], ["O", 0.2927, 0.4313, 0.7196], ["N", 0.4963, 0.7571, 0.9127], ["O", 0.9849, 0.0636, 0.7637], ["O", 0.908, 0.3626, 0.831], ["Si", 0.6909, 0.733, 0.8499], ["O", 0.2762, 0.4953, 0.7721], ["Si", 0.3454, 0.7263, 0.9297], ["O", 0.1655, 0.9856, 0.6732], ["O", 0.8087, 0.3128, 0.6873], ["O", 0.4441, 0.0243, 0.8701], ["O", 0.7471, 0.0653, 0.8971], ["Si", 0.5195, 0.0618, 0.8388], ["Si", 0.0795, 0.215, 0.8796], ["N", 0.4366, 0.2488, 0.6823], ["O", 0.9697, 0.0923, 0.9656], ["O", 0.6773, 0.0869, 0.8428], ["Si", 0.8139, 0.4535, 0.7014], ["O", 0.4809, 0.2729, 0.8837], ["O", 0.149, 0.9773, 0.7623], ["O", 0.1404, 0.8049, 0.7278], ["O", 0.6471, 0.6899, 0.8177], ["Si", 0.1323, 0.6686, 0.7126], ["O", 0.9436, 0.2844, 0.9362], ["O", 0.3231, 0.0592, 0.7191], ["O", 0.4339, 0.9362, 0.8166], ["N", 0.3553, 0.8612, 0.9479], ["O", 0.0258, 0.5205, 0.9638], ["O", 0.8848, 0.2301, 0.6384], ["O", 0.6529, 0.7901, 0.9634], ["Si", 0.2064, 0.3488, 0.692], ["Si", 0.5203, 0.6194, 0.9034], ["Si", 0.1839, 0.5715, 0.7686], ["O", 0.5288, 0.975, 0.6351], ["Hf", 0.909, 0.8772, 0.7443], ["O", 0.2038, 0.6983, 0.6817], ["O", 0.2553, 0.2549, 0.7584], ["Hf", 0.8821, 0.4867, 0.8033], ["O", 0.0267, 0.6776, 0.8729], ["O", 0.5316, 0.8299, 0.6811], ["Si", 0.0682, 0.6568, 0.9046], ["O", 0.5682, 0.6119, 0.8707], ["Si", 0.898, 0.2419, 0.6727], ["O", 0.8091, 0.8804, 0.9232], ["Si", 0.9076, 0.6563, 0.8501], ["O", 0.6397, 0.6136, 0.9228], ["Si", 0.275, 0.116, 0.6907], ["O", 0.3158, 0.4058, 0.6656], ["O", 0.9291, 0.1426, 0.8567], ["Si", 0.5121, 0.8305, 0.6473], ["Si", 0.6073, 0.4058, 0.7576], ["O", 0.5505, 0.4774, 0.6399], ["Si", 0.1881, 0.6871, 0.6474], ["O", 0.187, 0.3335, 0.957], ["Si", 0.3405, 0.421, 0.7521], ["O", 0.3711, 0.4789, 0.9135], ["O", 0.6078, 0.069, 0.7204], ["Si", 0.239, 0.2671, 0.8283], ["O", 0.9795, 0.6751, 0.8191], ["O", 0.3281, 0.6078, 0.9568], ["O", 0.8396, 0.6997, 0.9619], ["O", 0.8122, 0.723, 0.7696], ["Hf", 0.6219, 0.6999, 0.7761], ["O", 0.7151, 0.8565, 0.7417], ["O", 0.541, 0.2074, 0.8278], ["O", 0.5725, 0.1457, 0.9181], ["Si", 0.3421, 0.4677, 0.9474], ["Si", 0.7469, 0.7417, 0.9431], ["N", 0.5174, 0.4999, 0.7576], ["Hf", 0.985, 0.9958, 0.6738], ["O", 0.7026, 0.4387, 0.786], ["O", 0.8227, 0.6537, 0.6316], ["O", 0.0192, 0.4873, 0.7761], ["O", 0.9345, 0.5054, 0.9132], ["O", 0.1946, 0.966, 0.9674], ["Si", 0.0363, 0.212, 0.9422], ["O", 0.2503, 0.7055, 0.7897], ["O", 0.1726, 0.1277, 0.8077], ["Si", 0.7562, 0.0387, 0.8643], ["O", 0.7031, 0.8792, 0.8578], ["Si", 0.4011, 0.8475, 0.7875], ["O", 0.0644, 0.3473, 0.6836], ["O", 0.5108, 0.1954, 0.9717], ["O", 0.8985, 0.8505, 0.7028], ["O", 0.1827, 0.8159, 0.6336], ["Si", 0.0132, 0.3195, 0.8424], ["Hf", 0.5489, 0.2073, 0.7168], ["Si", 0.4128, 0.3396, 0.6554], ["O", 0.5167, 0.8063, 0.7798], ["O", 0.4925, 0.239, 0.7548], ["O", 0.0973, 0.7902, 0.9239], ["O", 0.0687, 0.1662, 0.9117], ["Hf", 0.6652, 0.9369, 0.9298], ["O", 0.7564, 0.3432, 0.9535], ["Hf", 0.6798, 0.9518, 0.7081], ["O", 0.187, 0.1949, 0.8609], ["Si", 0.2414, 0.9164, 0.9383], ["O", 0.6121, 0.7834, 0.6321], ["N", 0.6669, 0.0665, 0.9648], ["Si", 0.9172, 0.4161, 0.9413], ["Si", 0.7186, 0.5073, 0.6457], ["O", 0.7544, 0.5205, 0.6786], ["O", 0.0689, 0.5386, 0.6352], ["O", 0.7683, 0.501, 0.8457], ["Si", 0.4465, 0.124, 0.8962], ["O", 0.4545, 0.4525, 0.9653], ["N", 0.4036, 0.3802, 0.8263], ["Si", 0.2538, 0.9418, 0.7446], ["O", 0.305, 0.0452, 0.9152], ["O", 0.3452, 0.7031, 0.6367], ["Hf", 0.5503, 0.3699, 0.8465], ["O", 0.9705, 0.5616, 0.7098], ["O", 0.7035, 0.3661, 0.6328], ["Si", 0.6215, 0.1832, 0.9505], ["O", 0.374, 0.9344, 0.7617], ["O", 0.1634, 0.1801, 0.6965], ["O", 0.2063, 0.6171, 0.7351], ["N", 0.855, 0.082, 0.6864], ["O", 0.8452, 0.7573, 0.8577], ["O", 0.1271, 0.3252, 0.8209], ["N", 0.7014, 0.4055, 0.7282], ["Si", 0.142, 0.1166, 0.7744], ["O", 0.2106, 0.6464, 0.9083], ["O", 0.0877, 0.3658, 0.874], ["O", 0.9624, 0.9801, 0.6336]]}, "structure_after_r2scan": {"lattice_angstrom": [[9.567, 5.524, 0.0], [-9.567, 5.524, 0.0], [0.0, 0.0, 47.06]], "sites_fractional": [["Ga", 0.0074, 0.5039, 0.5976], ["Ga", 0.1693, 0.8339, 0.596], ["Ga", 0.9938, 0.9957, 0.5967], ["Ga", 0.1677, 0.3292, 0.5916], ["Ga", 0.3362, 0.6704, 0.5952], ["Ga", 0.3345, 0.17, 0.5951], ["Ga", 0.509, 0.4995, 0.5973], ["Ga", 0.6655, 0.831, 0.596], ["Ga", 0.5037, 0.999, 0.5975], ["Ga", 0.6736, 0.3343, 0.5951], ["Ga", 0.8378, 0.6671, 0.5952], ["Ga", 0.8361, 0.1698, 0.6012], ["N", 0.1713, 0.6676, 0.5813], ["N", 0.3376, 0.0037, 0.5837], ["N", 0.162, 0.1614, 0.5815], ["N", 0.3386, 0.4996, 0.5854], ["N", 0.4995, 0.8327, 0.5812], ["N", 0.5048, 0.3352, 0.582], ["N", 0.6681, 0.6653, 0.5823], ["N", 0.8294, 0.0026, 0.5835], ["N", 0.6707, 0.1659, 0.5839], ["N", 0.8422, 0.5016, 0.582], ["N", 0.0028, 0.8345, 0.5826], ["N", 0.0024, 0.3337, 0.5837], ["Ga", 0.1666, 0.6666, 0.5408], ["Ga", 0.3345, 0.0001, 0.5417], ["Ga", 0.1653, 0.1644, 0.5403], ["Ga", 0.3355, 0.5013, 0.5411], ["Ga", 0.5003, 0.834, 0.5407], ["Ga", 0.5012, 0.3339, 0.5409], ["Ga", 0.6669, 0.6668, 0.5411], ["Ga", 0.8323, 0.0012, 0.542], ["Ga", 0.6676, 0.1659, 0.5421], ["Ga", 0.8351, 0.5005, 0.5411], ["Ga", 0.0004, 0.8335, 0.5412], ["Ga", 0.998, 0.333, 0.5415], ["N", 0.0, 0.5, 0.5274], ["N", 0.1667, 0.8333, 0.5274], ["N", 0.0, 0.0, 0.5274], ["N", 0.1667, 0.3333, 0.5274], ["N", 0.3333, 0.6667, 0.5274], ["N", 0.3333, 0.1667, 0.5274], ["N", 0.5, 0.5, 0.5274], ["N", 0.6667, 0.8333, 0.5274], ["N", 0.5, 0.0, 0.5274], ["N", 0.6667, 0.3333, 0.5274], ["N", 0.8333, 0.6667, 0.5274], ["N", 0.8333, 0.1667, 0.5274], ["Ga", 0.0, 0.5, 0.4858], ["Ga", 0.1667, 0.8333, 0.4858], ["Ga", 0.0, 0.0, 0.4858], ["Ga", 0.1667, 0.3333, 0.4858], ["Ga", 0.3333, 0.6667, 0.4858], ["Ga", 0.3333, 0.1667, 0.4858], ["Ga", 0.5, 0.5, 0.4858], ["Ga", 0.6667, 0.8333, 0.4858], ["Ga", 0.5, 0.0, 0.4858], ["Ga", 0.6667, 0.3333, 0.4858], ["Ga", 0.8333, 0.6667, 0.4858], ["Ga", 0.8333, 0.1667, 0.4858], ["N", 0.1667, 0.6667, 0.4722], ["N", 0.3333, 1.0, 0.4722], ["N", 0.1667, 0.1667, 0.4722], ["N", 0.3333, 0.5, 0.4722], ["N", 0.5, 0.8333, 0.4722], ["N", 0.5, 0.3333, 0.4722], ["N", 0.6667, 0.6667, 0.4722], ["N", 0.8333, 1.0, 0.4722], ["N", 0.6667, 0.1667, 0.4722], ["N", 0.8333, 0.5, 0.4722], ["N", 0.0, 0.8333, 0.4722], ["N", 1.0, 0.3333, 0.4722], ["Ga", 0.1667, 0.6667, 0.4306], ["Ga", 0.3333, 1.0, 0.4306], ["Ga", 0.1667, 0.1667, 0.4306], ["Ga", 0.3333, 0.5, 0.4306], ["Ga", 0.5, 0.8333, 0.4306], ["Ga", 0.5, 0.3333, 0.4306], ["Ga", 0.6667, 0.6667, 0.4306], ["Ga", 0.8333, 1.0, 0.4306], ["Ga", 0.6667, 0.1667, 0.4306], ["Ga", 0.8333, 0.5, 0.4306], ["Ga", 0.0, 0.8333, 0.4306], ["Ga", 1.0, 0.3333, 0.4306], ["N", 0.0, 0.5, 0.417], ["N", 0.1667, 0.8333, 0.417], ["N", 0.0, 0.0, 0.417], ["N", 0.1667, 0.3333, 0.417], ["N", 0.3333, 0.6667, 0.417], ["N", 0.3333, 0.1667, 0.417], ["N", 0.5, 0.5, 0.417], ["N", 0.6667, 0.8333, 0.417], ["N", 0.5, 0.0, 0.417], ["N", 0.6667, 0.3333, 0.417], ["N", 0.8333, 0.6667, 0.417], ["N", 0.8333, 0.1667, 0.417], ["Ga", 0.0, 0.5, 0.3755], ["Ga", 0.1667, 0.8333, 0.3755], ["Ga", 0.0, 0.0, 0.3755], ["Ga", 0.1667, 0.3333, 0.3755], ["Ga", 0.3333, 0.6667, 0.3755], ["Ga", 0.3333, 0.1667, 0.3755], ["Ga", 0.5, 0.5, 0.3755], ["Ga", 0.6667, 0.8333, 0.3755], ["Ga", 0.5, 0.0, 0.3755], ["Ga", 0.6667, 0.3333, 0.3755], ["Ga", 0.8333, 0.6667, 0.3755], ["Ga", 0.8333, 0.1667, 0.3755], ["N", 0.1667, 0.6667, 0.3618], ["N", 0.3333, 1.0, 0.3618], ["N", 0.1667, 0.1667, 0.3618], ["N", 0.3333, 0.5, 0.3618], ["N", 0.5, 0.8333, 0.3618], ["N", 0.5, 0.3333, 0.3618], ["N", 0.6667, 0.6667, 0.3618], ["N", 0.8333, 1.0, 0.3618], ["N", 0.6667, 0.1667, 0.3618], ["N", 0.8333, 0.5, 0.3618], ["N", 0.0, 0.8333, 0.3618], ["N", 1.0, 0.3333, 0.3618], ["H", 0.3333, 1.0, 0.3402], ["H", 0.1667, 0.1667, 0.3402], ["H", 0.3333, 0.5, 0.3402], ["H", 0.5, 0.8333, 0.3402], ["H", 0.6667, 0.6667, 0.3402], ["H", 0.6667, 0.1667, 0.3402], ["H", 0.8333, 0.5, 0.3402], ["H", 0.0, 0.8333, 0.3402], ["H", 1.0, 0.3333, 0.3402], ["Ga", 0.9978, 0.5012, 0.0014], ["Ga", 0.1699, 0.8484, 0.9986], ["Ga", 0.9987, 0.007, 0.998], ["Ga", 0.1631, 0.3288, 0.0015], ["Ga", 0.3275, 0.6667, 0.9984], ["Ga", 0.3467, 0.1613, 0.9986], ["Ga", 0.4934, 0.4964, 0.0027], ["Ga", 0.6614, 0.8247, 0.0017], ["Ga", 0.5114, 0.0031, 0.9973], ["Ga", 0.6564, 0.3282, 0.0026], ["Ga", 0.8321, 0.6706, 0.9996], ["Ga", 0.8121, 0.1483, 0.997], ["N", 0.166, 0.6741, 0.0122], ["N", 0.343, 0.9983, 0.0139], ["N", 0.1744, 0.1662, 0.0116], ["N", 0.3244, 0.5007, 0.0139], ["N", 0.4953, 0.8293, 0.0124], ["N", 0.4953, 0.334, 0.0158], ["N", 0.6622, 0.6604, 0.0147], ["N", 0.8267, 0.9941, 0.0138], ["N", 0.6672, 0.1704, 0.016], ["N", 0.8282, 0.5006, 0.0128], ["N", 0.9987, 0.839, 0.0129], ["N", 0.9912, 0.3244, 0.0114], ["Ga", 0.1678, 0.6692, 0.0544], ["Ga", 0.3356, 0.9999, 0.0548], ["Ga", 0.1684, 0.1658, 0.0544], ["Ga", 0.3321, 0.5007, 0.0554], ["Ga", 0.4989, 0.8336, 0.0545], ["Ga", 0.4991, 0.3328, 0.0562], ["Ga", 0.6667, 0.6661, 0.0557], ["Ga", 0.8327, 0.9999, 0.0549], ["Ga", 0.6668, 0.1666, 0.056], ["Ga", 0.832, 0.5003, 0.0549], ["Ga", 0.0001, 0.8345, 0.0545], ["Ga", 0.9972, 0.3307, 0.0542], ["N", 0.0, 0.5, 0.0688], ["N", 0.1667, 0.8333, 0.0688], ["N", 0.0, 0.0, 0.0688], ["N", 0.1667, 0.3333, 0.0688], ["N", 0.3333, 0.6667, 0.0688], ["N", 0.3333, 0.1667, 0.0688], ["N", 0.5, 0.5, 0.0688], ["N", 0.6667, 0.8333, 0.0688], ["N", 0.5, 0.0, 0.0688], ["N", 0.6667, 0.3333, 0.0688], ["N", 0.8333, 0.6667, 0.0688], ["N", 0.8333, 0.1667, 0.0688], ["Ga", 0.0, 0.5, 0.1104], ["Ga", 0.1667, 0.8333, 0.1104], ["Ga", 0.0, 0.0, 0.1104], ["Ga", 0.1667, 0.3333, 0.1104], ["Ga", 0.3333, 0.6667, 0.1104], ["Ga", 0.3333, 0.1667, 0.1104], ["Ga", 0.5, 0.5, 0.1104], ["Ga", 0.6667, 0.8333, 0.1104], ["Ga", 0.5, 0.0, 0.1104], ["Ga", 0.6667, 0.3333, 0.1104], ["Ga", 0.8333, 0.6667, 0.1104], ["Ga", 0.8333, 0.1667, 0.1104], ["N", 0.1667, 0.6667, 0.124], ["N", 0.3333, 1.0, 0.124], ["N", 0.1667, 0.1667, 0.124], ["N", 0.3333, 0.5, 0.124], ["N", 0.5, 0.8333, 0.124], ["N", 0.5, 0.3333, 0.124], ["N", 0.6667, 0.6667, 0.124], ["N", 0.8333, 1.0, 0.124], ["N", 0.6667, 0.1667, 0.124], ["N", 0.8333, 0.5, 0.124], ["N", 0.0, 0.8333, 0.124], ["N", 1.0, 0.3333, 0.124], ["Ga", 0.1667, 0.6667, 0.1656], ["Ga", 0.3333, 1.0, 0.1656], ["Ga", 0.1667, 0.1667, 0.1656], ["Ga", 0.3333, 0.5, 0.1656], ["Ga", 0.5, 0.8333, 0.1656], ["Ga", 0.5, 0.3333, 0.1656], ["Ga", 0.6667, 0.6667, 0.1656], ["Ga", 0.8333, 1.0, 0.1656], ["Ga", 0.6667, 0.1667, 0.1656], ["Ga", 0.8333, 0.5, 0.1656], ["Ga", 0.0, 0.8333, 0.1656], ["Ga", 1.0, 0.3333, 0.1656], ["N", 0.0, 0.5, 0.1792], ["N", 0.1667, 0.8333, 0.1792], ["N", 0.0, 0.0, 0.1792], ["N", 0.1667, 0.3333, 0.1792], ["N", 0.3333, 0.6667, 0.1792], ["N", 0.3333, 0.1667, 0.1792], ["N", 0.5, 0.5, 0.1792], ["N", 0.6667, 0.8333, 0.1792], ["N", 0.5, 0.0, 0.1792], ["N", 0.6667, 0.3333, 0.1792], ["N", 0.8333, 0.6667, 0.1792], ["N", 0.8333, 0.1667, 0.1792], ["Ga", 0.0, 0.5, 0.2208], ["Ga", 0.1667, 0.8333, 0.2208], ["Ga", 0.0, 0.0, 0.2208], ["Ga", 0.1667, 0.3333, 0.2208], ["Ga", 0.3333, 0.6667, 0.2208], ["Ga", 0.3333, 0.1667, 0.2208], ["Ga", 0.5, 0.5, 0.2208], ["Ga", 0.6667, 0.8333, 0.2208], ["Ga", 0.5, 0.0, 0.2208], ["Ga", 0.6667, 0.3333, 0.2208], ["Ga", 0.8333, 0.6667, 0.2208], ["Ga", 0.8333, 0.1667, 0.2208], ["N", 0.1667, 0.6667, 0.2344], ["N", 0.3333, 1.0, 0.2344], ["N", 0.1667, 0.1667, 0.2344], ["N", 0.3333, 0.5, 0.2344], ["N", 0.5, 0.8333, 0.2344], ["N", 0.5, 0.3333, 0.2344], ["N", 0.6667, 0.6667, 0.2344], ["N", 0.8333, 1.0, 0.2344], ["N", 0.6667, 0.1667, 0.2344], ["N", 0.8333, 0.5, 0.2344], ["N", 0.0, 0.8333, 0.2344], ["N", 1.0, 0.3333, 0.2344], ["H", 0.3333, 1.0, 0.256], ["H", 0.1667, 0.1667, 0.256], ["H", 0.3333, 0.5, 0.256], ["H", 0.5, 0.8333, 0.256], ["H", 0.6667, 0.6667, 0.256], ["H", 0.6667, 0.1667, 0.256], ["H", 0.8333, 0.5, 0.256], ["H", 0.0, 0.8333, 0.256], ["H", 1.0, 0.3333, 0.256], ["O", 0.3128, 0.222, 0.6302], ["O", 0.2741, 0.4155, 0.7192], ["N", 0.4857, 0.7551, 0.9119], ["O", 0.9543, 0.039, 0.7656], ["O", 0.8991, 0.3607, 0.8295], ["Si", 0.6788, 0.7278, 0.849], ["O", 0.2433, 0.4695, 0.7714], ["Si", 0.335, 0.724, 0.9286], ["O", 0.1436, 0.969, 0.6742], ["O", 0.7865, 0.2979, 0.6881], ["O", 0.4317, 0.007, 0.8706], ["O", 0.7304, 0.0619, 0.896], ["Si", 0.4956, 0.0342, 0.8382], ["Si", 0.0693, 0.2148, 0.8789], ["N", 0.4154, 0.2341, 0.683], ["O", 0.967, 0.0977, 0.9659], ["O", 0.6601, 0.0768, 0.8415], ["Si", 0.792, 0.438, 0.7027], ["O", 0.4788, 0.2631, 0.8787], ["O", 0.1222, 0.9593, 0.7619], ["O", 0.118, 0.7884, 0.7281], ["O", 0.6336, 0.6858, 0.8167], ["Si", 0.1128, 0.6549, 0.7122], ["O", 0.938, 0.2883, 0.9367], ["O", 0.3025, 0.0417, 0.7196], ["O", 0.4119, 0.8974, 0.8183], ["N", 0.3474, 0.861, 0.9463], ["O", 0.018, 0.5257, 0.9635], ["O", 0.8683, 0.2214, 0.6388], ["O", 0.641, 0.7905, 0.9632], ["Si", 0.1855, 0.3337, 0.6919], ["Si", 0.5124, 0.6196, 0.9025], ["Si", 0.1554, 0.5492, 0.7675], ["O", 0.5184, 0.9705, 0.6354], ["Hf", 0.8867, 0.8551, 0.7448], ["O", 0.191, 0.6904, 0.6819], ["O", 0.2249, 0.2326, 0.7577], ["Hf", 0.8613, 0.4763, 0.8019], ["O", 0.0153, 0.6686, 0.871], ["O", 0.5179, 0.822, 0.6815], ["Si", 0.0592, 0.6549, 0.9029], ["O", 0.5543, 0.6132, 0.8698], ["Si", 0.878, 0.2294, 0.6733], ["O", 0.7991, 0.8879, 0.9233], ["Si", 0.8932, 0.6449, 0.8486], ["O", 0.6354, 0.6195, 0.9218], ["Si", 0.2546, 0.1001, 0.6914], ["O", 0.2933, 0.3883, 0.6651], ["O", 0.9166, 0.1428, 0.8567], ["Si", 0.5036, 0.8268, 0.6477], ["Si", 0.581, 0.3858, 0.7592], ["O", 0.534, 0.4672, 0.6408], ["Si", 0.1799, 0.6817, 0.6477], ["O", 0.1828, 0.3359, 0.9569], ["Si", 0.314, 0.3996, 0.7522], ["O", 0.3655, 0.4782, 0.9134], ["O", 0.5871, 0.052, 0.7217], ["Si", 0.2224, 0.2527, 0.8275], ["O", 0.9621, 0.6653, 0.8171], ["O", 0.3207, 0.6083, 0.9564], ["O", 0.8336, 0.7089, 0.9617], ["O", 0.7856, 0.6929, 0.7679], ["Hf", 0.5977, 0.6811, 0.7754], ["O", 0.6952, 0.8396, 0.7428], ["O", 0.4984, 0.1658, 0.8239], ["O", 0.5644, 0.1482, 0.9176], ["Si", 0.338, 0.4703, 0.9471], ["Si", 0.7386, 0.7472, 0.9426], ["N", 0.4905, 0.4784, 0.758], ["Hf", 0.9646, 0.9823, 0.6744], ["O", 0.6646, 0.4116, 0.7895], ["O", 0.8083, 0.6437, 0.6332], ["O", 0.989, 0.4679, 0.7734], ["O", 0.9251, 0.5057, 0.9127], ["O", 0.1852, 0.9609, 0.9663], ["Si", 0.0311, 0.2157, 0.942], ["O", 0.2194, 0.6791, 0.7897], ["O", 0.1512, 0.1096, 0.8079], ["Si", 0.7438, 0.0351, 0.8633], ["O", 0.701, 0.8783, 0.857], ["Si", 0.3715, 0.8196, 0.7878], ["O", 0.0447, 0.3351, 0.6839], ["O", 0.504, 0.1983, 0.9714], ["O", 0.8741, 0.8368, 0.7031], ["O", 0.1754, 0.8113, 0.6338], ["Si", 0.0029, 0.3162, 0.8411], ["Hf", 0.5295, 0.1914, 0.7178], ["Si", 0.3951, 0.3261, 0.6559], ["O", 0.4828, 0.7772, 0.7774], ["O", 0.4679, 0.2194, 0.7552], ["O", 0.0907, 0.7913, 0.9215], ["O", 0.0603, 0.1703, 0.9113], ["Hf", 0.6498, 0.9376, 0.929], ["O", 0.7495, 0.3453, 0.9536], ["Hf", 0.6628, 0.9383, 0.7095], ["O", 0.1727, 0.1869, 0.8607], ["Si", 0.2335, 0.9164, 0.9366], ["O", 0.606, 0.7825, 0.6324], ["N", 0.6588, 0.069, 0.9647], ["Si", 0.9101, 0.4195, 0.941], ["Si", 0.7011, 0.4969, 0.647], ["O", 0.7263, 0.5017, 0.6803], ["O", 0.0615, 0.5338, 0.6351], ["O", 0.7565, 0.4881, 0.8444], ["Si", 0.4396, 0.1198, 0.8944], ["O", 0.4511, 0.4566, 0.9652], ["N", 0.3875, 0.3654, 0.8246], ["Si", 0.2302, 0.9249, 0.7452], ["O", 0.2996, 0.0479, 0.9141], ["O", 0.3376, 0.6988, 0.6368], ["Hf", 0.5384, 0.3461, 0.8394], ["O", 0.9512, 0.5495, 0.7082], ["O", 0.6901, 0.3591, 0.6332], ["Si", 0.6132, 0.1856, 0.95], ["O", 0.345, 0.915, 0.7639], ["O", 0.1421, 0.1649, 0.6965], ["O", 0.1852, 0.6007, 0.7344], ["N", 0.8349, 0.0696, 0.687], ["O", 0.8301, 0.7444, 0.8567], ["O", 0.1119, 0.3122, 0.8198], ["N", 0.6842, 0.3885, 0.7307], ["Si", 0.114, 0.0969, 0.7749], ["O", 0.1997, 0.6417, 0.9075], ["O", 0.0811, 0.3664, 0.8724], ["O", 0.9543, 0.9812, 0.6338]]}, "definitions": "The barrier for holes is the channel's valence edge less the insulator's, and that for electrons is the insulator's conduction edge less the channel's. By our own rule, the glass's valence edge passes over one filled level for every 20 anions, which in oxides usually puts it 0.2 to 0.7 eV under the highest, and with nitrogen can put it further. Its conduction edge passes over up to as many empty levels that are spread over fewer than ten atoms.", "run_times": ["r²SCAN and HSE06 on the channel's crystal (4 atoms): 11 s on 16 vCPUs (Intel Xeon).", "melt, quench and vibrations of the glass with PET-MAD, 6 runs (116 atoms): 3,209 to 3,481 s each on 4 vCPUs (AMD EPYC).", "r²SCAN relaxation of the glass in the DFT code, 6 runs (116 atoms): 228 to 942 s each on 16 vCPUs (AMD EPYC, Intel Xeon).", "levels of the glass in the DFT code, once with HSE06 and twice with dielectric-dependent PBE0, 6 runs (116 atoms): 462 to 1,252 s each on 16 vCPUs (AMD EPYC, Intel Xeon).", "melt and quench of the insulator on the channel with PET-MAD, 10 runs (293 atoms): 1,314 to 7,135 s each on 16 vCPUs (AMD EPYC, Intel Xeon).", "r²SCAN relaxation of the stack in the DFT code, 10 runs (383 atoms): 347 to 635 s each on 16 vCPUs (AMD EPYC, Intel Xeon)."]}